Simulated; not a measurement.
{"step": "Ru(C2H5)Cp(CO)2* → Ru(CH3CH)Cp(CO)2* + H*", "abbreviations": {"Cp": "cyclopentadienyl, C5H5"}, "face": "Ru(10-11)", "about": "Part of a network of reactions for the thermal atomic layer deposition of Ru on itself. The slab was cut from the crystal at rev-vdW-DF2's lattice (a = 2.711, c = 4.276 Å), and is 6.5 Å thick, with its lowest 50% of atoms held. In rev-vdW-DF2 its surface energy is 10% above that of the lowest face that was tried, (0001). In rev-vdW-DF2's tests of this slab with Cl, CO and an adatom, a finer k-mesh than the energies' moved an energy of adsorption by up to 0.02 eV (1.0%), a wider cell (where the site was the same) by 0.008 eV (0.4%), and more held layers by 0.09 eV (4.8%), where the percentages are of those energies' mean size.", "method": "Plane-wave PAW DFT in our DFT code. rev-vdW-DF2 made the structures and vibrations, from starts that learned potentials proposed, and r²SCAN+rVV10, optB88-vdW and RPBE are single points on those structures. optB88-vdW is close kin to rev-vdW-DF2, so their agreement shows little, and RPBE has no dispersion, so it binds large fragments too weakly. A star marks what is adsorbed. Each fragment is alone in its cell on a clean face, where a film that grows is crowded and rough. Energies are electronic, with no zero-point energy unless they say so. The slab is Ru96, with its lowest 48 atoms held, in a cell of 1.59 nm² by 25 Å, with a dipole correction. Its k-mesh is 2×2 shifted for structures and 2×2 shifted for energies, which are extrapolated from a Gaussian smearing of 0.2 eV. Each energy had a search for lower electronic states. rev-vdW-DF2's also tested for a magnet, and the other methods have spin only where it found one. Wavenumbers are with the slab held still, so by the reduced mass the stretch of a bond to one of its atoms is too low, by up to about half where that atom is much the lighter. Reactants and products are each at their lowest found, and apart, from runs that aren't among those timed here. For a metal complex that any cycle doses, a whole silane, H2, O2, O3 and N2O, that is only among the forms in which it lands from the gas. Free molecules and solids were relaxed in rev-vdW-DF2 too, in cells and meshes of their own, and each method has one cutoff for them and the slab. Atoms count as bonded within 1.22 times the sum of their covalent radii plus 0.1 Å, and hollows of different stacking aren't told apart.", "search": "The learned potential PET-MAD began 18 scans and 40 guesses with the bonds half made, and refined the lowest, which it also tried at 24 other places. Another learned potential climbed from 32 copies of the lowest tops. A second search began from a low pose of Ru(C2H5)Cp(CO)2* that DFT had relaxed, and DFT also tried pulling that apart. DFT tried 3 of the lowest paths, and a lower one may exist. Moves between sites and conformers are taken to be faster than the step. One calculator jumped between all these structures, which is the likely cause of any warning on its trajectory's energy.", "known_errors": ["Against 15 barriers of small molecules on Ru, Rh, Ir and NiAl, derived from measurements (three are those of functionals that match molecular beams, one of them RPBE), the mean absolute error was 0.41 eV (46% of the mean size) in rev-vdW-DF2, 0.50 (55%) in r²SCAN+rVV10, 0.35 (39%) in optB88-vdW and 0.16 (18%) in RPBE. On average rev-vdW-DF2 put the 7 from the gas 0.56 eV (77%) too low, the 5 splittings on the surface 0.29 eV (31%) too low and the 3 recombinations 0.28 eV (22%) too high. In rev-vdW-DF2, 29 differences between them of over 0.2 eV (0.87 on average) were 58% off, and 86% had the right sign. So rev-vdW-DF2 missed our pass mark (0.2 eV and 25%, with differences under 50% off and 85% right in sign). RPBE met it. Trends between faces are barely tested. No measured case had a halogen, a precursor or a large ligand, or was on Mo or a silicide.", "In all 26 whole reactions that were checked against tabulated enthalpies (of metal halides, carbonyls and RuO₄), all four methods put the way from the gaseous precursor to the film too far uphill, by a mean 1.6 to 1.9 eV a molecule (47% to 57% of the mean size). Their spread doesn't show this error, and how it's shared among the steps is unknown.", "A random 162 steps were searched again on PET-MAD alone, about three times as hard and from another seed. In rev-vdW-DF2 its top was over 0.1 eV lower (about 14% of a typical barrier) in 24, and that much higher in 11. Only 10 of the lower ones were converged saddles that lead to the products, and those were at most 0.5 eV lower.", "As a test of the program alone, VASP made r²SCAN+rVV10 single points on the same structures for 1099 steps of smaller fragments without spin. Its barriers differed from our DFT code's by a mean 0.004 eV (0.6% of their mean size), and by at most 0.03."], "outcome": "The top is a saddle that was converged on DFT's forces, with a negative curvature along its mode. DFT relaxations from its two sides gave the structures before and after it. Those could stop at 0.05 eV/Å, so either may be a shelf and no true minimum.", "top_above_the_reactants_eV": {"rev-vdW-DF2": 0.63, "r²SCAN+rVV10": 0.59, "optB88-vdW": 0.6, "RPBE": 0.53, "range": "0.10 eV, 17% of their mean size (0.04 eV without RPBE)"}, "top_above_the_free_molecule_eV": {"rev-vdW-DF2": -2.96, "r²SCAN+rVV10": -3.55, "optB88-vdW": -2.68, "RPBE": -0.21, "range": "3.34 eV, 142% of their mean size (0.87 eV without RPBE)", "signs": "agree"}, "reaction_energy_eV": {"rev-vdW-DF2": -1.1, "r²SCAN+rVV10": -1.18, "optB88-vdW": -1.14, "RPBE": -1.1, "range": "0.08 eV, 7% of their mean size (0.08 eV without RPBE)", "signs": "agree"}, "rates": {"about": "By transition-state theory, at kT/h over the highest in free energy of the top and the two sides, with no tunnelling, diffusion or count of equivalent paths. Where two fragments meet, a constant is per site, and is to be multiplied by both coverages. The adsorbate's atoms vibrate harmonically on a rigid slab, with imaginary modes and those under 50 cm⁻¹ raised to that, which understates the entropy of what is loosely bound.", "°C": [200, 300, 400], "forward": {"rev-vdW-DF2_zero_point_change_to_the_top_eV": -0.08, "rev-vdW-DF2_prefactor_over_the_top_at_300_°C_per_s": "2.6e+13", "log10_rate_constant_per_s": {"rev-vdW-DF2": [7.5, 8.6, 9.4], "r²SCAN+rVV10": [7.9, 8.9, 9.7], "optB88-vdW": [7.9, 8.9, 9.6], "RPBE": [8.7, 9.5, 10.2], "range": [1.2, 0.9, 0.8], "range_without_RPBE": [0.4, 0.3, 0.3]}}, "backward": {"rev-vdW-DF2_zero_point_change_to_the_top_eV": 0.07, "rev-vdW-DF2_prefactor_over_the_top_at_300_°C_per_s": "2.1e+12", "log10_rate_constant_per_s": {"rev-vdW-DF2": [-6.8, -3.5, -1.2], "r²SCAN+rVV10": [-7.3, -3.9, -1.5], "optB88-vdW": [-7.0, -3.6, -1.2], "RPBE": [-5.7, -2.6, -0.4], "range": [1.6, 1.3, 1.1], "range_without_RPBE": [0.5, 0.4, 0.3]}}, "from_the_gas": {"about": "Of an ideal gas that is trapped at every collision, and then either leaves or takes this step, on 15 sites a nm².", "collisions_per_site_and_s_at_10_Pa": [5100.0, 4600.0, 4300.0], "log10_chance_per_collision": {"rev-vdW-DF2": [0.0, 0.0, 0.0], "r²SCAN+rVV10": [0.0, 0.0, 0.0], "optB88-vdW": [0.0, 0.0, 0.0], "RPBE": [-3.1, -3.7, -4.1], "range": [3.1, 3.7, 4.1], "range_without_RPBE": [0.0, 0.0, 0.0]}}}, "in_rev-vdW-DF2": {"apart": {"Ru(C2H5)Cp(CO)2*": "Ru to 4 Ru; C to 1 Ru; C to 2 Ru (×2); H to 1 Ru; O to 2 Ru; C to 3 Ru; O to 1 Ru", "Ru(CH3CH)Cp(CO)2*": "Ru to 4 Ru; C to 1 Ru (×7); O to 1 Ru", "H*": "H to 3 Ru"}, "along_the_path": {"before": {"eV_against_the_top_on_the_structures_mesh": -0.25, "parting_C2–H3_Å": 1.11, "bonded": "Ru to 3 Ru; C to 2 Ru (×2); O to 2 Ru; O to 1 Ru"}, "top": {"eV_against_the_top_on_the_structures_mesh": 0.0, "parting_C2–H3_Å": 1.52, "bonded": "Ru to 3 Ru; C to 1 Ru; H to 2 Ru; C to 2 Ru (×2); O to 1 Ru"}, "after": {"eV_against_the_top_on_the_structures_mesh": -0.46, "parting_C2–H3_Å": 2.49, "bonded": "Ru to 3 Ru; C to 1 Ru; H to 2 Ru; C to 2 Ru (×2); O to 1 Ru"}}, "at_the_top": {"bonds_to_the_slab_Å": {"Ru1–Ru(s)": [2.65, 2.73, 2.83], "C2–Ru(s)": [2.21], "H3–Ru(s)": [1.75, 1.97], "C19–Ru(s)": [1.97, 2.04], "O20–Ru(s)": [2.28], "C21–Ru(s)": [1.96, 2.33]}, "own_bonds_Å": {"Ru1–C2": 2.15, "C2–C5": 1.52, "Ru1–C9": 2.28, "Ru1–C11": 2.29, "C9–C11": 1.43, "Ru1–C13": 2.26, "C11–C13": 1.42, "Ru1–C15": 2.23, "C13–C15": 1.43, "Ru1–C17": 2.23, "C9–C17": 1.43, "C15–C17": 1.44, "Ru1–C19": 2.17, "C19–O20": 1.3, "Ru1–C21": 2.1, "C21–O22": 1.25}, "bader_charge_e": -1.06, "bader_charges_e": {"Ru1": 0.66, "C2": -0.25, "C5": 0.02, "C9": -0.1, "C11": -0.09, "C13": -0.08, "C15": -0.1, "C17": -0.09, "C19": 0.29, "O20": -1.07, "C21": 0.42, "O22": -1.1}, "work_function_eV": {"clean": 5.2, "with_it": 4.23}, "d_band_centre_of_the_bonded_atoms_when_clean_eV": -1.38, "largest_move_of_a_slab_atom_Å": 0.24, "wavenumbers_cm-1": "728i 52 58 65 89 115 135 156 161 179 195 233 243 266 295 304 319 335 348 355 368 401 458 509 546 569 573 581 591 797 810 814 817 835 891 905 963 980 989 999 1026 1044 1046 1053 1104 1208 1246 1278 1336 1342 1352 1373 1404 1410 1418 1423 1487 2902 2949 2965 3028 3127 3134 3141 3149 3157", "structure_Å": "Ru1 0.00 0.00 2.22; C2 2.00 0.78 2.36; H3 2.96 1.03 1.22; H4 2.63 -0.02 2.80; C5 2.21 2.09 3.10; H6 1.95 1.96 4.16; H7 1.62 2.92 2.70; H8 3.28 2.38 3.07; C9 -1.57 -1.26 3.29; H10 -2.22 -1.96 2.77; C11 -0.29 -1.56 3.86; H12 0.21 -2.53 3.83; C13 0.23 -0.37 4.44; H14 1.19 -0.28 4.94; C15 -0.71 0.68 4.22; H16 -0.61 1.72 4.53; C17 -1.83 0.12 3.50; H18 -2.71 0.67 3.16; C19 1.32 -1.37 1.19; O20 2.30 -2.14 1.57; C21 -0.49 1.84 1.34; O22 -0.54 3.01 1.78; Ru(s) -1.02 0.74 -0.20; Ru(s) 1.68 0.38 0.21; Ru(s) -0.22 -1.78 0.03; Ru(s) 3.40 2.52 0.00; Ru(s) 1.89 -3.45 -0.25; Ru(s) 0.79 2.91 -0.28"}}, "notes": ["Whatever has over nine atoms other than H is in a wider cell than the rest. Each energy is taken against its own cell's clean slab."], "doubts": ["Some of these results are doubtful; see the notes after them."], "notes_on_the_results": {"doubts": ["Ru(CH3CH)Cp(CO)2* has a ring that lies on the slab, and holds its Ru by only one carbon, so it's well on the way to splitting."]}, "run_times": ["a search for a fragment's poses with the learned potential PET-MAD (118 atoms): 1,679 s on 16 vCPUs (Intel Xeon).", "a search for a step's saddles with the learned potential PET-MAD, 2 runs (118 atoms): 2,415 to 2,887 s each on 16 vCPUs (AMD EPYC, Intel Xeon).", "rev-vdW-DF2 search for a saddle and its ends in our DFT code, with the learned potential PET-MAD choosing the steps, 4 runs (118 atoms): 1,222 to 5,635 s each on 16 vCPUs (AMD EPYC, Intel Xeon).", "rev-vdW-DF2 relaxation of a slab in our DFT code (96 atoms): 107 s on 16 vCPUs (Intel Xeon).", "rev-vdW-DF2 single point on a slab in our DFT code, with a search for lower electronic states, 3 runs (96 to 118 atoms): 45 to 595 s each on 16 vCPUs (AMD EPYC, Intel Xeon).", "r²SCAN+rVV10 single point on a slab in our DFT code, with a search for lower electronic states, 2 runs (96 to 118 atoms): 378 to 422 s each on 16 vCPUs (AMD EPYC, Intel Xeon).", "optB88-vdW single point on a slab in our DFT code, with a search for lower electronic states, 2 runs (96 to 118 atoms): 58 to 199 s each on 16 vCPUs (AMD EPYC, Intel Xeon).", "RPBE single point on a slab in our DFT code, with a search for lower electronic states, 2 runs (96 to 118 atoms): 39 to 65 s each on 16 vCPUs (AMD EPYC, Intel Xeon).", "searches for saddles and their ends with a learned potential, and not DFT (118 atoms): 18 s on one shared H100.", "rev-vdW-DF2 force constants of an adsorbate by finite differences in our DFT code, 4 runs (118 atoms): 980 to 3,985 s each on 16 vCPUs (AMD EPYC, Intel Xeon)."]}